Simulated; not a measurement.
{"formula": "Zr2FeIr", "space_group": "P4/mmm", "property": "plasma frequency and Fermi velocity", "method": {"name": "r²SCAN", "program": "The DFT code and BoltzTraP2 26.3.1", "known_error": "In our tests on 28 metals, its plasma frequencies missed the measured ones by 13% in the median and were mostly too high, most of all in the magnets Fe and FeSn, at 1.7 and 2.6 times the measured."}, "notes": ["BoltzTraP2 interpolated the bands from 4641 irreducible k-points. The sums over the Fermi surface are at 300 K, without spin–orbit coupling. The plasma frequency is Drude's, unscreened. All electrons are taken to have one mean free path λ, which isn't calculated. Correlations that make electrons heavier are left out.", "These are the figures of the magnetic order that is given, and can change much with that order.", "The remaining notes are on the crystal's structure and ground state.", "r²SCAN puts the magnetic metals Cr, Fe and Co too low in energy beside many of their compounds, so one that has been made can seem unstable, most of all where that element is among its competing phases.", "r²SCAN can give a metal moments that are too large, or that the real one lacks, and can choose the wrong order."], "structure": {"cell": {"a": 3.242, "c": 6.521}, "sites": [["Zr", "2g", 0, 0, 0.2413], ["Fe", "1c", 0.5, 0.5, 0], ["Ir", "1d", 0.5, 0.5, 0.5]], "relaxed_in": "r²SCAN", "starting_structure": "a calculated one from the Alexandria database"}, "values": {"plasma_frequency_eV": 4.48, "rms_fermi_velocity_1e5_m_per_s": 5.01, "resistivity_times_mean_free_path_1e-16_ohm_m2": 13.1, "lowest_plasma_frequency_eV": 4.16, "highest_plasma_frequency_eV": 4.63, "resistivity_times_mean_free_path_along_best_axis_1e-16_ohm_m2": 11.9, "resistivity_times_mean_free_path_along_worst_axis_1e-16_ohm_m2": 16.2, "spin_polarisation_of_current_percent": 69}, "ground_state": {"method": "r²SCAN", "program": "dft", "energy_above_hull_meV_per_atom": 95, "magnetic_order": "ferromagnetic"}, "notes_on_the_results": {"notes": ["The plasma frequency is 4.63 eV in the ab plane and 4.16 along c, with a root mean square of 4.48.", "The resistivity times λ is 11.9 × 10⁻¹⁶ Ω m² in the ab plane and 16.2 along c, with a harmonic mean of 13.1.", "The mean plasma frequency is 4.12 eV for the majority spin and 1.76 eV for the minority spin, which add in squares. In these sums the two spins have 0.39 and 0.13 states per eV and atom, with root-mean-square velocities of 5.32 and 3.94 × 10⁵ m/s. With one relaxation time, the current's spin polarisation is 69%, in favour of the majority spin.", "The remaining notes are on the crystal's structure and ground state.", "Another structure of this formula, one built by analogy with a form of Hf₂FeIr, in space group Fm-3m, lies 36 meV per atom below the crystal."]}, "run_times": {"this_property": ["r²SCAN single point with band energies, 14 runs (4 atoms, 3,200 k-points, spin-polarised): from 7 s (bands at 320 k-points) to 36 s (bands at 928 k-points) on 16 vCPUs, summing to 4.5 min.", "BoltzTraP2, band interpolation and Boltzmann transport, 4 runs (4 atoms, 9 bands): from 11 s (108 irreducible k-points) to 29 s (1,695 irreducible k-points) on 4 vCPUs (Intel Xeon), summing to 64 s.", "BoltzTraP2, band interpolation and Boltzmann transport (4 atoms, 9 bands, 4,641 irreducible k-points): 98 s on 32 vCPUs (Intel Xeon).", "Together these used 2.1 vCPU-hours."]}}